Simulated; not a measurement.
{"material": "A free film of monoclinic (P2₁/c) ZrO2 with (-101) faces, 6 layers of cations thick, at its crystal's own lattice, bare", "series": ["A free film of monoclinic (P2₁/c) ZrO2 with (-101) faces, at its crystal's own lattice, bare. What changes is the thickness.", "A free film of a compound in the phase monoclinic (P2₁/c) with (-101) faces, 6 layers of cations thick, at its crystal's own lattice, bare. What changes is the compound.", "A free film of ZrO2 with faces that come from the fluorite cube's {110}, 6 layers of cations thick, at its crystal's own lattice, bare. What changes is the phase and its face."], "method": "Plane-wave PAW DFT in VASP 6.6.1, with static nuclei and a 600 eV cutoff, on a neutral periodic film of Zr12O24 with 14 Å of vacuum and a dipole correction. It was cut from the crystal's r²SCAN+rVV10 structure (indexed on a cell of 5.130, 5.234 and 5.291 Å at 90.0°, 99.1° and 90.0°), with a face of 5.234 × 6.760 Å at 90.0°. Energies are on a 2×1 k-mesh that is shifted off Γ. Levels are on a 2×2 one with Γ, which can miss a band's edge, and so are HSE06's energies, as differences from r²SCAN+rVV10's. One-shot HSE06 is HSE06's energy and levels on r²SCAN+rVV10's orbitals, without self-consistency. There is no vibrational energy, substrate or electrode. The learned potential PET-MAD, with an electrostatic term of ours, relaxed 232 arrangements of a face on 1 cut between the layers of cations, with the inside held, and then 10 whole films. It also relaxed 6 starts made from the forms that like films take at another thickness or strain, in a smaller cell or in a like compound. With steps from PET-MAD, r²SCAN+rVV10 relaxed 1 structure. No larger cell was searched, and no other phase unless this film or a like one fell into it. Every atom was free, with no symmetry. The other functionals' values are single points on that structure and on its crystal's. By our own marks, a film keeps its phase if at most a twentieth of its middle layers' bonds break, as few are new, and as vectors they lie within 0.42 Å of the crystal's on average. A bond that moves by over 1.2 Å counts as broken.", "known_errors": ["r²SCAN+rVV10's bare surface energies, as means over Wulff shapes, against 17 measured on oxides, nearly all by calorimetry on powders: 28% off on average (our mark is 25%), and 7 are too large in size; the changes between them are 79% off (mark 50%), and 37 of 49 go the right way. This missed our marks. The measurements disagree too: monoclinic ZrO2 has 3.45 J/m² by its heat of solution (Radha et al., 2009), and 1.93 by that of adsorbing water (Drazin and Castro, 2015).", "r²SCAN+rVV10's shifts of the outer atoms, against 18 from diffraction on TiO2, Al2O3, MgO and ZnO: 64% off on average (our mark is 40%), and 12 are too large in size; 16 of 18 have the right sign. This missed our marks.", "The crystals' ionisation energies in HSE06, one-shot or self-consistent, against 9 from photoemission on oxides and GaN: 7% off on average (our mark is 10%), and 3 are too large in size; the changes between them are 71% off (mark 50%), and 24 of 27 go the right way. This missed our marks.", "A search with twice the effort, from another seed, found a lower form, by over 0.02 J/m², in 0 of 40 bare films that keep their phase. The largest gain was 0.00 J/m², or 0% of their mean surface energy.", "The records give the forms so found, but a film with no such start may have missed as much.", "In PBEsol, Quantum ESPRESSO's energies for each area differ from VASP's by 1.1% on average, in 82 of our bare films.", "On average over the 319 of our bare ZrO2 films that had both, one-shot HSE06 differs from self-consistent HSE06 by 0.2% in the energy for each area, +0.05 eV (+0.6%) in the ionisation energy and +0.12 eV (+2.4%) in the gap."], "thickness_at_the_crystal's_density_nm": 1.19, "r²SCAN+rVV10_phase": "Of the 50 bonds that its middle has as cut, it has broken 0, and it has made 0 new. As vectors they lie 0.25 Å from the crystal's. The coordination there is 7.0. So it keeps its phase.", "energies": {"about": "The film's energy over that of its crystal, for the area of its two faces, so it's their mean.", "surface_energy_J_per_m2": {"r²SCAN+rVV10": 1.603, "r²SCAN": 1.416, "PBEsol": 1.29, "LDA": 1.46, "one-shot HSE06": 1.313, "HSE06": 1.312, "spread_as_percent_of_the_main_value": 20}, "the_compound's_usual_phase": "monoclinic (P2₁/c)", "the_film's_energy_over_that_phase's_crystal_meV_per_cation": {"r²SCAN+rVV10": 590.1, "r²SCAN": 521.0, "PBEsol": 474.8, "LDA": 537.4, "one-shot HSE06": 483.1, "HSE06": 482.7}}, "r²SCAN+rVV10_stress": {"about": "The film's stress beyond its crystal's, as the mean of its two faces. It's positive where a face would shrink, and x is along the cell's first axis.", "surface_stress_N_per_m": {"xx": -3.59, "yy": 1.12, "xy": -0.02}}, "levels_eV": {"the_top's_vacuum_over_the_bottom's": {"r²SCAN+rVV10": 0.0, "r²SCAN": 0.0, "PBEsol": 0.0, "LDA": 0.0, "HSE06": 0.0}, "about_the_edges": "Against the vacuum beside each face. The film's own edges are its last filled and first empty levels, wherever in the film they lie. The crystal's edges are those of the bulk, placed by the mean potential at the middle layers' cations, so they leave out surface states and confinement.", "the_film's_own_edges": {"r²SCAN+rVV10": {"top": {"ionisation_energy": 6.75, "electron_affinity": 2.36}, "bottom": {"ionisation_energy": 6.76, "electron_affinity": 2.36}, "gap": 4.4}, "one-shot HSE06": {"top": {"ionisation_energy": 7.51, "electron_affinity": 1.9}, "bottom": {"ionisation_energy": 7.51, "electron_affinity": 1.91}, "gap": 5.61}, "HSE06": {"top": {"ionisation_energy": 7.44, "electron_affinity": 1.94}, "bottom": {"ionisation_energy": 7.45, "electron_affinity": 1.94}, "gap": 5.5}}, "the_crystal's_edges": {"r²SCAN+rVV10": {"top": {"ionisation_energy": 6.77, "electron_affinity": 2.63}, "bottom": {"ionisation_energy": 6.77, "electron_affinity": 2.63}, "gap": 4.14}, "one-shot HSE06": {"top": {"ionisation_energy": 7.5, "electron_affinity": 2.19}, "bottom": {"ionisation_energy": 7.5, "electron_affinity": 2.19}, "gap": 5.31}, "HSE06": {"top": {"ionisation_energy": 7.43, "electron_affinity": 2.21}, "bottom": {"ionisation_energy": 7.43, "electron_affinity": 2.21}, "gap": 5.22}}}, "r²SCAN+rVV10_structure": {"about": "Coordinations are Hoppe's effective ones, with their weighted bond lengths. An anion's charge is Bader's, with its hydrogens'. A face's anions are those down to 1.2 Å under its outer layer of cations.", "space_group_within_0.05_A": "P2_1", "its_cut_leaves_two_like_faces": true, "the_crystal": {"coordination": 6.7, "bond_A": 2.143, "bader_charge_e": 2.67, "anions": ["4 O on 3 cations at 2.10 Å, -1.31 e", "4 O on 4 cations at 2.21 Å, -1.36 e"]}, "layers_of_cations_from_the_top": {"coordination": [4.8, 6.8, 7.0, 7.0, 6.8, 4.8], "bond_A": [2.044, 2.138, 2.164, 2.163, 2.138, 2.044], "bader_charge_e": [2.59, 2.66, 2.67, 2.67, 2.66, 2.59]}, "spacings_between_them_A": [1.733, 1.824, 2.043, 1.823, 1.734], "their_changes_from_the_crystal's_percent": [-12.6, -8.0, 3.1, -8.0, -12.5], "each_face's_anions_and_any_foreign_ones_inside": {"top": ["1 O on 2 cations at 2.00 Å, -1.29 e", "3 O on 3 cations at 2.11 Å, -1.31 e"], "bottom": ["1 O on 2 cations at 2.00 Å, -1.29 e", "3 O on 3 cations at 2.11 Å, -1.31 e"]}, "cell_A": [[5.234, 0.0, 0.0], [0.0, 6.76, 0.0], [0.0, 0.0, 25.2]], "fractional_positions": {"O": "0.0174 0.3605 0.7216; 0.7555 0.9003 0.6974; 0.2308 0.8551 0.6858; 0.6032 0.5804 0.6559; 0.7267 0.1747 0.6228; 0.0927 0.5024 0.6188; 0.2517 0.1268 0.6132; 0.8789 0.8541 0.5855; 0.4009 0.7105 0.5662; 0.7539 0.4180 0.5414; 0.2452 0.3536 0.5278; 0.6287 0.0909 0.5028; 0.1286 0.9448 0.4971; 0.7450 0.6823 0.4722; 0.2539 0.6180 0.4585; 0.9009 0.3256 0.4339; 0.3788 0.1821 0.4145; 0.7514 0.9095 0.3868; 0.5930 0.5337 0.3812; 0.2266 0.8615 0.3772; 0.1031 0.4559 0.3442; 0.7308 0.1813 0.3141; 0.2554 0.1362 0.3026; 0.5169 0.6760 0.2784", "Zr": "0.9661 0.6209 0.6843; 0.0042 0.1122 0.6791; 0.5195 0.8839 0.6274; 0.4633 0.4015 0.5983; 0.9593 0.1381 0.5461; 0.0385 0.6493 0.5349; 0.5385 0.3866 0.4650; 0.4593 0.8978 0.4539; 0.9633 0.6350 0.4017; 0.0193 0.1524 0.3726; 0.5041 0.9244 0.3209; 0.4658 0.4156 0.3157"}}, "run_times": ["a crystal's r²SCAN+rVV10 relaxation in VASP, with steps from PET-MAD, 10 runs (12 to 24 atoms): 274 to 1,537 s each on 16 vCPUs (AMD EPYC, Intel Xeon).", "a search of the faces with the learned potential PET-MAD, 2 runs (36 atoms): 132 to 269 s each on 16 vCPUs (AMD EPYC, Intel Xeon).", "a film's r²SCAN+rVV10 relaxation in VASP, with steps from PET-MAD (36 atoms): 363 s on 16 vCPUs (AMD EPYC).", "relaxations with the learned potential PET-MAD (36 atoms): 37 s on 8 vCPUs (AMD EPYC).", "a film's single points in VASP, in r²SCAN+rVV10, r²SCAN, PBEsol and the LDA, with Bader's charges by critic2 (36 atoms): 380 s on 16 vCPUs (AMD EPYC).", "a film's one-shot HSE06 single point in VASP, after one in r²SCAN+rVV10 (36 atoms): 367 s on 16 vCPUs (AMD EPYC).", "a film's HSE06 single point in VASP, after one in r²SCAN+rVV10 (36 atoms): 1,617 s on 32 vCPUs (AMD EPYC).", "a crystal's single points in VASP, in r²SCAN+rVV10, r²SCAN, PBEsol and the LDA, with Bader's charges by critic2 (12 atoms): 153 s on 8 vCPUs (AMD EPYC).", "a crystal's one-shot HSE06 single point in VASP, after one in r²SCAN+rVV10, 2 runs (12 atoms): 177 to 197 s each on 8 vCPUs (AMD EPYC).", "a crystal's HSE06 single point in VASP, after one in r²SCAN+rVV10 (12 atoms): 1,122 s on 16 vCPUs (AMD EPYC).", "a crystal's single points in VASP, in r²SCAN+rVV10, r²SCAN, PBEsol and the LDA, with Bader's charges by critic2 (12 atoms): 179 s on 16 vCPUs (AMD EPYC).", "a crystal's HSE06 single point in VASP, after one in r²SCAN+rVV10 (12 atoms): 1,148 s on 32 vCPUs (AMD EPYC).", "a crystal's r²SCAN+rVV10 relaxation in VASP, with steps from PET-MAD, 2 runs (12 atoms): 330 to 446 s each on 8 vCPUs (Intel Xeon)."]}